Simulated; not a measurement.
{"series": "Core levels after a step on hydroxylated wurtzite ZnO(10-10), with 3.0 terminal OH, 3.0 bridging OH and 3.0 H₂O per nm²: M(NMe₂)₄ binds at O–H and loses NMe₂ as HNMe₂", "what_changes": "the central atom M", "about": "These values are gathered from the members' own records, and the series may have further members that aren't given here. A pair of members is compared in the methods that have both. The methods disagree on it if two put it in opposite orders, each by more than any stated margin, and it's otherwise too close to tell if one is within that margin. Signs are counted likewise. A percentage is null where the mean size is within the margin. Agreement between methods doesn't show that they're right.", "quantities": [{"quantity": "N 1s binding energy from the clean face's vacuum level, in eV", "methods_and_checks": ["Plane-wave PAW DFT in VASP 6.6.1, as the difference of total energies with and without a core hole, corrected on a surface for the hole's periodic images. Each functional takes the same structure, which r²SCAN+rVV10 in our DFT code relaxed, mostly from a learned potential's proposal. Each element's binding energies are tied to one measured line, so the functionals' agreement on their size shows little, and it's their changes between members that test them. The runs have a frozen core, and on our test molecules r²SCAN's 2p shifts of Al, Si, P and S were on average 6 to 7% larger than all-electron PySCF's, by up to 0.6 eV, and some metals' were off by as large a share or more. A small shift whose initial- and final-state parts nearly cancel can be off by a larger one. A member with unlike atoms of an element gives the sort that its note names. Unless the quantity names an element, that atom can be of another element from one member to the next, as the one that binds comes first. Outside metals each face has its own zero, its vacuum level, so a change of binding energy between faces includes that of their potentials, and spectra wouldn't show it as it stands. Members can differ in their site and coverage, and their own records have the known errors."], "members": [{"member": "Hf", "note": "1s of N in C6H18HfN3, bonded to 2 C and Hf; its sort is unchecked against measurements", "r²SCAN": 401.92, "HSE06": 402.02, "PBEsol": 402.06}, {"member": "Sn", "note": "1s of N in C6H18N3Sn, bonded to 2 C and Sn; the mean of 2 at 402.26 and 1 at 403.01 in r²SCAN; its sort is unchecked against measurements", "r²SCAN": 402.51, "HSE06": 402.62, "PBEsol": 402.61}, {"member": "Zr", "note": "1s of N in C6H18N3Zr, bonded to 2 C and Zr; its sort is unchecked against measurements", "r²SCAN": 402.08, "HSE06": 402.17, "PBEsol": 402.23}], "agreement": {"margin": 0.1, "all methods": {"on_each_member's_sign": {"agree": 3, "disagree": 0}, "on_each_pair's_order": {"agree": 3, "disagree": 0}}, "HSE06 against r²SCAN": {"on_each_member's_sign": {"agree": 3, "disagree": 0}, "on_each_pair's_order": {"agree": 3, "disagree": 0}, "mean_difference": 0.1, "mean_absolute_difference_as_percent_of_the_mean_size": 0.0, "mean_absolute_difference_in_changes_between_members_as_percent_of_their_mean_size": 3.4}, "PBEsol against r²SCAN": {"on_each_member's_sign": {"agree": 3, "disagree": 0}, "on_each_pair's_order": {"agree": 3, "disagree": 0}, "mean_difference": 0.13, "mean_absolute_difference_as_percent_of_the_mean_size": 0.0, "mean_absolute_difference_in_changes_between_members_as_percent_of_their_mean_size": 8.5}}}, {"quantity": "C 1s binding energy from the clean face's vacuum level, in eV", "methods_and_checks": ["Plane-wave PAW DFT in VASP 6.6.1, as the difference of total energies with and without a core hole, corrected on a surface for the hole's periodic images. Each functional takes the same structure, which r²SCAN+rVV10 in our DFT code relaxed, mostly from a learned potential's proposal. Each element's binding energies are tied to one measured line, so the functionals' agreement on their size shows little, and it's their changes between members that test them. The runs have a frozen core, and on our test molecules r²SCAN's 2p shifts of Al, Si, P and S were on average 6 to 7% larger than all-electron PySCF's, by up to 0.6 eV, and some metals' were off by as large a share or more. A small shift whose initial- and final-state parts nearly cancel can be off by a larger one. A member with unlike atoms of an element gives the sort that its note names. Unless the quantity names an element, that atom can be of another element from one member to the next, as the one that binds comes first. Outside metals each face has its own zero, its vacuum level, so a change of binding energy between faces includes that of their potentials, and spectra wouldn't show it as it stands. Members can differ in their site and coverage, and their own records have the known errors."], "members": [{"member": "Hf", "note": "1s of C in C6H18HfN3, bonded to 3 H and N; its sort is unchecked against measurements", "r²SCAN": 289.9, "HSE06": 289.99, "PBEsol": 289.85}, {"member": "Sn", "note": "1s of C in C6H18N3Sn, bonded to 3 H and N; its sort is unchecked against measurements", "r²SCAN": 290.22, "HSE06": 290.31, "PBEsol": 290.13}, {"member": "Zr", "note": "1s of C in C6H18N3Zr, bonded to 3 H and N; its sort is unchecked against measurements", "r²SCAN": 289.96, "HSE06": 290.04, "PBEsol": 289.88}], "agreement": {"margin": 0.1, "all methods": {"on_each_member's_sign": {"agree": 3, "disagree": 0}, "on_each_pair's_order": {"agree": 2, "disagree": 0, "too_close_to_tell": 1}}, "HSE06 against r²SCAN": {"on_each_member's_sign": {"agree": 3, "disagree": 0}, "on_each_pair's_order": {"agree": 2, "disagree": 0, "too_close_to_tell": 1}, "mean_difference": 0.0867, "mean_absolute_difference_as_percent_of_the_mean_size": 0.0, "mean_absolute_difference_in_changes_between_members_as_percent_of_their_mean_size": 3.1}, "PBEsol against r²SCAN": {"on_each_member's_sign": {"agree": 3, "disagree": 0}, "on_each_pair's_order": {"agree": 2, "disagree": 0, "too_close_to_tell": 1}, "mean_difference": -0.0733, "mean_absolute_difference_as_percent_of_the_mean_size": 0.0, "mean_absolute_difference_in_changes_between_members_as_percent_of_their_mean_size": 12.5}}}, {"quantity": "shift from the substrate's own line, of a surface atom that the species has changed, in eV", "methods_and_checks": ["Plane-wave PAW DFT in VASP 6.6.1, as the difference of total energies with and without a core hole, corrected on a surface for the hole's periodic images. Each functional takes the same structure, which r²SCAN+rVV10 in our DFT code relaxed, mostly from a learned potential's proposal. Each element's binding energies are tied to one measured line, so the functionals' agreement on their size shows little, and it's their changes between members that test them. The runs have a frozen core, and on our test molecules r²SCAN's 2p shifts of Al, Si, P and S were on average 6 to 7% larger than all-electron PySCF's, by up to 0.6 eV, and some metals' were off by as large a share or more. A small shift whose initial- and final-state parts nearly cancel can be off by a larger one. A member with unlike atoms of an element gives the sort that its note names. Unless the quantity names an element, that atom can be of another element from one member to the next, as the one that binds comes first. Outside metals each face has its own zero, its vacuum level, so a change of binding energy between faces includes that of their potentials, and spectra wouldn't show it as it stands. Members can differ in their site and coverage, and their own records have the known errors."], "members": [{"member": "Hf", "note": "1s of surface O bonded to H and Zn, and to Hf of the species; the mean of 1 at 0.55 and 1 at 1.69 in r²SCAN; its sort is unchecked against measurements", "r²SCAN": 1.12, "HSE06": 1.16, "PBEsol": 1.02}, {"member": "Sn", "note": "1s of surface O bonded to H and Zn, and to Sn of the species; its sort is unchecked against measurements", "r²SCAN": 0.96, "HSE06": 1.0, "PBEsol": 0.81}, {"member": "Zr", "note": "1s of surface O bonded to H and Zn, and to Zr of the species; the mean of 1 at 0.51 and 1 at 1.53 in r²SCAN; its sort is unchecked against measurements", "r²SCAN": 1.02, "HSE06": 1.06, "PBEsol": 0.91}], "agreement": {"margin": 0.1, "all methods": {"on_each_member's_sign": {"agree": 3, "disagree": 0}, "on_each_pair's_order": {"agree": 1, "disagree": 0, "too_close_to_tell": 2}}, "HSE06 against r²SCAN": {"on_each_member's_sign": {"agree": 3, "disagree": 0}, "on_each_pair's_order": {"agree": 1, "disagree": 0, "too_close_to_tell": 2}, "mean_difference": 0.04, "mean_absolute_difference_as_percent_of_the_mean_size": 3.9, "mean_absolute_difference_in_changes_between_members_as_percent_of_their_mean_size": 0.0}, "PBEsol against r²SCAN": {"on_each_member's_sign": {"agree": 3, "disagree": 0}, "on_each_pair's_order": {"agree": 1, "disagree": 0, "too_close_to_tell": 2}, "mean_difference": -0.12, "mean_absolute_difference_as_percent_of_the_mean_size": 11.6, "mean_absolute_difference_in_changes_between_members_as_percent_of_their_mean_size": 31.2}}}]}